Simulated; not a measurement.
{"property": "adsorption energy", "adsorbate": "CHF3", "adsorbate_name": "trifluoromethane", "adsorbate_formula": "CHF3", "surface": "W(110), with half a layer of O in threefold hollows (2×1)", "series": ["Adsorption of the fluoromethanes on W(110), with half a layer of O in threefold hollows (2×1), changing the number of F", "Adsorption of compounds of C on W(110), with half a layer of O in threefold hollows (2×1), changing the ligands", "Adsorption of CHF3 on metals with adsorbed O, changing the metal, with its usual cover of O"], "definition": "The energy of the slab with one adsorbate, less those of the relaxed clean slab and the free adsorbate, so that a negative one means binding. It has no zero-point, thermal or spin–orbit term.", "method": "Plane-wave PAW DFT, with a dipole correction and Gaussian smearing of 0.2 eV, extrapolated to none. r²SCAN+rVV10 relaxed the slabs at a cutoff of 570 eV with a Γ-centred 3×3 mesh. rev-vdW-DF2 and vdW-DF2 each relaxed the lowest structure and its references again, with no search of its own (so a looser form may be lower in it) and with the slab scaled to its own lattice, at 510 eV (570 for vdW-DF2). The free adsorbate is in a box, at Γ with 0.01 eV of smearing. The DFT code's cutoffs are the middle of a smooth edge, and its single points have its search for lower electronic states. The slab's runs have no spin.", "slab": "The slab was cut from the bulk crystal, with 4 atomic layers. The lowest 2 are held at the bulk's places. Its cell has 64 W and 8 O, and one adsorbate on one side, which is 0.88 per nm².", "search": "The learned potential PET-MAD with D3 and another learned potential proposed poses from 208 starts and 48 further moves. DFT took a few steps in 10 trials, and went on to relax 4. The search was for the whole molecule, and didn't look for its reactions, whose products may lie much lower. Starts were put in contact, so a barrier may lie between the gas and a structure here.", "known_errors": "This sort of face wasn't checked against measurements. On others r²SCAN+rVV10 mostly bound small adsorbates too strongly, with mean errors of 23% for atoms, radicals and CO on bare metals, 31% for other molecules there and 41% on bare conducting compounds. Against the RPA on its own structures, on Cu, Ru, Mo and TiN, r²SCAN+rVV10 bound molecules more strongly by 0.42 eV on average (44%, in 38 cases), and atoms and radicals by 0.45 eV (12%, in 17). rev-vdW-DF2 did so by 21% and 13%. In 70 random cases, two searches that were at least as thorough as this one differed by over 0.05 eV in five (by up to 1.2 eV, or about 50%), and in a sixth only one of them found a minimum with the molecule whole. So a lower structure is missed in a few per cent or more. In 25 cases, 1.3 to 2 times the area moved the energy by 0.02 eV on average (1%), and 0.19 at most. On ten metallic faces two more held layers moved CO's and O's energies by 0.06 eV on average (2%), and by 0.13 at most.", "adsorption_energy_eV": {"r²SCAN+rVV10": -0.33, "rev-vdW-DF2": -0.24, "vdW-DF2": -0.27}, "agreement": "The 3 functionals agree on the sign. They span 0.09 eV, or 27% of r²SCAN+rVV10's value.", "in_r²SCAN+rVV10": {"geometry": {"about": "A bond here is a distance within 0.4 Å of the sum of two covalent radii, or 0.3 Å with H.", "binding": "No atom of it is within bonding distance of the surface, and it has no ordinary hydrogen bond.", "pair_that_comes_nearest_to_a_bond_ang": {"adsorbate F to surface W": 3.23}, "height_of_its_lowest_F_over_the_outermost_O_ang": 1.95, "its_most_changed_bonds_free_and_adsorbed_ang": {"C–F": [[1.338, 1.348], [1.338, 1.331], [1.339, 1.346]], "C–H": [[1.091, 1.09]]}, "largest_move_in_the_slab_but_for_H_ang": {"O": 0.01}, "shortest_distance_to_its_periodic_images_ang": 8.78}, "parts_of_the_energy_eV": {"straining_the_slab": 0.0, "straining_the_adsorbate": 0.0, "joining_the_two_in_those_shapes": -0.33}, "rVV10's_term_within_the_whole_eV": -0.2, "bader_charges_e": {"net_on_the_adsorbate's_atoms": -0.03}, "dipole_of_the_free_adsorbate_debye": 1.56, "work_function_clean_and_covered_eV": [5.13, 5.12], "d_band_centre_of_the_clean_site_from_the_fermi_level_eV": {"W": -0.18}, "vibrations": {"about": "Harmonic and unscaled. The slab is fixed. Modes against the surface are rough, and those under 100 cm⁻¹ aren't listed.", "free_per_cm": [3102, 1376, 1375, 1133, 1128, 1125, 696, 503, 503], "adsorbed_per_cm": [3130, 1378, 1361, 1149, 1104, 1074, 690, 502, 500], "change_of_zero_point_energy_on_adsorption_eV": 0.01}, "other_relaxed_structures": [{"binding": "No atom of it is within bonding distance of the surface, and it has no ordinary hydrogen bond.", "energy_from_the_same_zero_eV": -0.3}], "structure": {"about": "In Å, from the slab's nearest atom, with z along the outward normal.", "cell_ang": [[10.951, 0.0, 0.0], [-3.65, 10.325, 0.0], [0.0, 0.0, 25.0]], "adsorbate": ["C -1.97 0.49 2.47", "H -0.98 0.83 2.16", "F -2.93 1.28 1.95", "F -2.11 0.50 3.80", "F -2.20 -0.76 2.03"], "nearest_atoms_of_the_slab": ["O 0.00 0.00 0.00", "O -0.91 2.58 0.00", "W -2.35 1.75 -1.20", "W -1.44 -0.83 -1.20", "O -5.48 0.00 -0.01", "O -4.56 -2.58 -0.01", "W -4.06 -0.94 -1.15", "W 0.50 1.65 -1.15", "W -4.98 1.65 -1.15", "O 0.91 -2.58 0.00"]}}, "as_the_other_functionals_relaxed_it": {"rev-vdW-DF2": {"lattice_longer_by_percent": 0.3, "distance_from_its_F_to_W_ang": 3.44}, "vdW-DF2": {"lattice_longer_by_percent": 2.7, "distance_from_its_F_to_W_ang": 3.53}}, "orbital_levels_from_the_vacuum_eV": {"about": "An empty level within 1.2 eV of the vacuum is left out.", "r²SCAN+rVV10": {"free_adsorbate": {"highest_filled": -9.95}}}, "runs_below": "They are those on the slab with its adsorbate, and any that ran out of memory. The references' had like inputs, and are left out with their warnings. The first steps were stopped after six on purpose, which the DFT code can call a failure.", "run_times": ["relaxations with a learned potential, and not DFT (77 atoms): 20 s on one shared H100.", "search for poses with the learned potential PET-MAD-S 1.6.0 and D3 (77 atoms): 886 s on 16 vCPUs (AMD EPYC).", "r²SCAN+rVV10 first steps from several poses in the DFT code, 3 runs (77 atoms): 833 to 2,329 s each on 8 vCPUs (AMD EPYC).", "r²SCAN+rVV10 relaxation, 4 runs (77 atoms): 208 to 1,362 s each on 8 vCPUs (AMD EPYC, Intel Xeon).", "r²SCAN+rVV10 forces at displaced structures, for vibrations, in the DFT code (77 atoms): 5,542 s on 8 vCPUs (AMD EPYC).", "run in the DFT code that needed more memory, 2 runs: 414 to 485 s each on 8 vCPUs (AMD EPYC).", "r²SCAN+rVV10 single point (77 atoms): 1,066 s on 16 vCPUs (Intel Xeon).", "r²SCAN+rVV10 single point (77 atoms): 396 s on 8 vCPUs (AMD EPYC).", "rev-vdW-DF2 relaxation (77 atoms): 671 s on 8 vCPUs (Intel Xeon).", "rev-vdW-DF2 single point (77 atoms): 175 s on 8 vCPUs (Intel Xeon).", "vdW-DF2 relaxation (77 atoms): 757 s on 8 vCPUs (AMD EPYC).", "vdW-DF2 single point (77 atoms): 279 s on 8 vCPUs (Intel Xeon)."]}